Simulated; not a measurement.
{"title": "The resistivity that dilute Cl adds to Mo3Al", "method": "Plane-wave PAW DFT in our DFT code, at 570 eV with a Fermi–Dirac smearing of 0.1 eV. In a small cell of 64 sites, r²SCAN relaxed each defect from one or more shaken starts with no symmetry, and the lowest end was searched for lower electronic and magnetic states in each functional but LAK, which is run without spin, and only where r²SCAN finds no moment. A moment that gains under 0.01 eV is dropped. That form, and up to two within 0.2 eV of it, were then relaxed with their symmetry held in a large cell of 216 sites at the crystal's own lattice, which chose between them. The resistivity is that of a lone defect in the infinite metal, to all orders in the large cell's self-consistent potential (on 3×3×3 k-points), and is averaged over its equivalent sites and orientations. One at.% is one defect for each 100 of the crystal's atoms. PBEsol, RPBE and LAK take the same structure, scaled to their own volume of the crystal. It's the cold, dilute limit, with no phonons, clusters or Kondo effect, and with no spin–orbit coupling unless that is named.", "our tests": "In our r²SCAN tests on about ten symmetric defects in six good metals, a denser mesh or a smearing of 0.04 eV changed the resistivity by at most 2%, and a cell of half the size by at most 4% (or 5% for one very weak scatterer). On 28 impurities' places, about twice as many fresh starts of the same kinds found nothing lower by more than about 0.01 eV, but other kinds of start often did. The functionals' spread is no bound on the error. Every guest between the sites also had a separate search, which began with it in a host atom's place. That found a lower form for about one in twelve, all in compounds, and their records give that form or tell of it. About half of all the guests between the sites also had a wider search in VASP, which led to a form lower than ours for about 4% of them, so some of the rest probably have one too. Where H, B, C, N, O, F, P, S, Cl or Ar stands for a host atom, it was also searched from farther off that site. That found a lower form or pair at about one site in five, as their records say. Other guests had that search only in a few roomy hosts. About 600 of the searched sites also had a wider search in VASP, which led to a still lower form or pair at about 4% of them, so some of the rest probably have one too.", "lab check": "This method passed its lab check on elemental metals. The main method differed from the measured residual resistivities of 67 solutes and vacancies, in 12 elemental metals, by 30% on average, where our limit for passing is 35%. The 6 vacancies were off by a factor of 1.6 on average (5 too high), and the 12 solutes in cobalt by a factor of 1.6 on average (11 too low). The worst was a magnetic solute, too low by a factor of 4.9 in r²SCAN, but within a quarter in three other functionals. The main method differed from 6 less certain values, among them Ru's only two, by a factor of 2.3 on average. We found no measurement for Rh, Ir or a compound.", "host": {"formula": "Mo3Al", "structure": "A15", "space group": "Pm-3n (223)", "a, b and c in r²SCAN, Å": [4.947, 4.947, 4.947]}, "defects": [{"defect": "Cl between the sites", "the added resistivity in the dilute limit, in µΩ·cm per at.%, as a mean over directions": {"r²SCAN": 44.4, "PBEsol": 44.9, "RPBE": 45.1, "LAK": 44.6}, "the methods' range, as % of their mean": 2, "that resistivity from the small cell, in r²SCAN": {"relaxed": 44.4}, "the relaxed defect, in r²SCAN": {"nearest atoms' distances from it, Å (and those of their sites in the perfect crystal)": ["3 Mo at 2.19 (1.75)", "2 Al at 2.33 (2.14)"], "largest move of a host atom, Å": 0.44, "swelling of the crystal at a fixed number of sites, Å³, from the stress": 21.3, "Bader charge, e": -1.25, "host atoms' median Bader charges, e": {"Al": 1.19, "Mo": -0.39}}, "search": {"starts": 4, "of which ended in this form": 3, "next lowest ends, in r²SCAN": [{"eV higher, in the small cell": 0.77, "nearest atoms": {"Mo": 4}, "shortest distance, Å": 2.12}]}}, {"defect": "Cl on the Al site", "the added resistivity in the dilute limit, in µΩ·cm per at.%, as a mean over directions": {"r²SCAN": 23.6, "PBEsol": 24.6, "RPBE": 23.7, "LAK": 20.2}, "the methods' range, as % of their mean": 19, "that resistivity from the small cell, in r²SCAN": {"relaxed": 23.0, "with the host's atoms left on their sites": 23.0}, "the relaxed defect, in r²SCAN": {"nearest atoms' distances from it, Å (and those of their sites in the perfect crystal)": ["1 Mo at 2.44 (2.33)", "2 Mo at 2.61 (2.58)", "1 Mo at 2.62 (2.57)", "2 Mo at 2.63 (2.63)", "2 Mo at 3.00 (2.96)", "2 Mo at 3.03 (3.01)", "1 Mo at 3.04 (3.01)"], "largest move of a host atom, Å": 0.11, "distance from the site's middle, Å": 0.44, "swelling of the crystal at a fixed number of sites, Å³, from the stress": 2.4}, "search": {"starts": 2, "of which ended in this form": 2}}, {"defect": "Cl bound to a vacancy on the Mo site", "the added resistivity in the dilute limit, in µΩ·cm per at.%, as a mean over directions": {"r²SCAN": 38.2, "PBEsol": 37.6, "RPBE": 38.3, "LAK": 38.8}, "the methods' range, as % of their mean": 3, "that resistivity from the small cell, in r²SCAN": {"relaxed": 37.7, "with the host's atoms left on their sites": 36.1}, "the relaxed defect, in r²SCAN": {"nearest atoms' distances from it, Å (and those of their sites in the perfect crystal)": ["1 Al at 2.46 (2.29)", "1 Mo at 2.46 (2.39)", "1 Mo at 2.51 (2.57)", "1 Mo at 2.52 (2.49)", "1 Mo at 2.52 (2.59)", "1 Al at 2.58 (2.46)", "1 Mo at 2.83 (2.79)"], "largest move of a host atom, Å": 0.17, "distance from the site's middle, Å": 0.73, "swelling of the crystal at a fixed number of sites, Å³, from the stress": 3.5, "Bader charge, e": -1.0, "host atoms' median Bader charges, e": {"Al": 1.17, "Mo": -0.39}}, "search": {"starts": 2, "of which ended in this form": 2}}], "where it sits": {"about": "Each place's energy over the lowest one's, in eV, with any host atom that it replaces returned to the crystal. Vibrations are left out, and this doesn't say how much dissolves. The energies depend on the host's chemical potentials, and are given at the two outer bounds, where one of its own point defects costs nothing. A compound that forms a second phase first can stop an eV or more short of either. A functional is left out if those defects lack it, or if in it they would form by themselves. A place that is lowest at both bounds is lowest at any composition, and otherwise these don't settle it.", "at the bound that is rich in Mo": {"between the sites": {"r²SCAN": 3.57, "PBEsol": 3.49, "RPBE": 3.24}, "on the Al site": {"r²SCAN": 0.0, "PBEsol": 0.0, "RPBE": 0.0}, "bound to a vacancy on the Mo site": {"r²SCAN": 1.34, "PBEsol": 1.23, "RPBE": 1.09}}, "at the bound that is rich in Al": {"between the sites": {"r²SCAN": 2.92, "PBEsol": 2.94, "RPBE": 2.78}, "on the Al site": {"r²SCAN": 1.42, "PBEsol": 1.49, "RPBE": 1.43}, "bound to a vacancy on the Mo site": {"r²SCAN": 0.0, "PBEsol": 0.0, "RPBE": 0.0}}, "halfway between those": {"between the sites": {"r²SCAN": 2.57, "PBEsol": 2.6, "RPBE": 2.47}, "on the Al site": {"r²SCAN": 0.04, "PBEsol": 0.13, "RPBE": 0.17}, "bound to a vacancy on the Mo site": {"r²SCAN": 0.0, "PBEsol": 0.0, "RPBE": 0.0}}}, "series": ["The resistivity of Cl between the sites in conductors for wiring", "The resistivity of foreign atoms between the sites of Mo3Al", "The resistivity of Cl in place of an atom in conductors for wiring", "The resistivity of foreign atoms on the Al site of Mo3Al", "The resistivity of foreign atoms on the Mo site of Mo3Al"], "structures, in r²SCAN": {"crystal": {"primitive vectors, Å": [[4.9469, 0.0, 0.0], [0.0, 4.9469, 0.0], [0.0, 0.0, 4.9469]], "atoms, Å": ["Al 0 0 0", "Al 2.4735 2.4735 2.4735", "Mo 1.2367 0 2.4735", "Mo 3.7102 0 2.4735", "Mo 0 2.4735 1.2367", "Mo 0 2.4735 3.7102", "Mo 2.4735 3.7102 0", "Mo 2.4735 1.2367 0"], "supercell, in primitive vectors": [[3, 0, 0], [0, 3, 0], [0, 0, 3]]}, "Cl between the sites": {"place in the crystal, Å": [1.237, 1.237, 1.237], "nearest atoms, from there": ["Cl 0 0 0", "Mo 0 -1.551 1.551", "Mo -1.551 1.551 0", "Mo 1.551 0 -1.551", "Al -1.347 -1.347 -1.347", "Al 1.347 1.347 1.347", "Mo 2.508 -1.286 1.223", "Mo -1.286 1.223 2.508", "Mo 1.223 2.508 -1.286", "Mo -1.223 1.286 -2.508", "Mo 1.286 -2.508 -1.223", "Mo -2.508 -1.223 1.286", "Mo 1.232 -0.018 3.731", "Mo 0.018 -1.232 -3.731", "Mo -0.018 3.731 1.232", "Mo -1.232 -3.731 0.018", "Mo 3.731 1.232 -0.018", "Mo -3.731 0.018 -1.232", "Al -1.282 -1.255 3.808", "Al 1.255 1.282 -3.808", "Al -1.255 3.808 -1.282", "Al 1.282 -3.808 1.255", "Al 3.808 -1.282 -1.255", "Al -3.808 1.255 1.282"]}, "Cl on the Al site": {"place in the crystal, Å": [0.0, 0.0, 0.0], "nearest atoms, from there": ["Cl 0.371 0.242 0", "Mo 1.224 -0.001 2.479", "Mo 1.224 -0.001 -2.479", "Mo -2.492 -1.232 0", "Mo -2.503 1.221 0", "Mo -0.015 -2.499 1.231", "Mo -0.015 -2.499 -1.231", "Mo -1.256 -0.008 2.502", "Mo -1.256 -0.008 -2.502", "Mo 0.006 2.503 1.258", "Mo 0.006 2.503 -1.258", "Mo 2.517 -1.265 0", "Mo 2.572 1.288 0", "Al 2.471 -2.473 2.473", "Al 2.471 -2.473 -2.473", "Al -2.47 2.472 2.475", "Al -2.47 2.472 -2.475", "Al -2.481 -2.477 2.474", "Al -2.481 -2.477 -2.474", "Al 2.485 2.481 2.481", "Al 2.485 2.481 -2.481", "Mo -2.477 3.703 0", "Mo -0.002 -2.482 3.708", "Mo -0.002 -2.482 -3.708"]}, "Cl bound to a vacancy on the Mo site": {"place in the crystal, Å": [1.237, 0.0, 2.473], "nearest atoms, from there": ["Cl -0.012 0.596 0.42", "Mo 2.397 -0.018 -0.015", "Mo -2.406 -0.016 -0.02", "Al 1.175 -2.434 -0.005", "Al -1.187 -0.02 -2.457", "Al -1.285 -0.064 2.565", "Al 1.318 2.61 -0.06", "Mo 1.238 1.236 2.508", "Mo -1.25 2.501 -1.271", "Mo -1.277 -2.522 -1.231", "Mo 1.274 -1.229 -2.525", "Mo 1.258 -1.279 2.526", "Mo -1.26 2.543 1.258", "Mo -1.288 -2.553 1.249", "Mo 1.292 1.246 -2.573", "Al 3.693 0.007 2.454", "Al -3.697 2.453 0.006", "Al 3.72 0.008 -2.466", "Al -3.72 -2.467 0.007", "Mo 3.68 -2.467 1.234", "Mo 3.685 -2.465 -1.239", "Mo -3.685 1.23 -2.471", "Mo -3.692 -1.241 -2.47", "Mo 1.23 -3.706 -2.468", "Mo -1.233 -2.473 -3.709", "Mo -3.705 1.224 2.487"]}}, "run_times": ["r²SCAN relaxation of the perfect crystal in our DFT code (8 atoms): 12 s on 8 vCPUs (AMD EPYC).", "r²SCAN relaxations from several starts, without symmetry, in our DFT code, 3 runs (64 to 65 atoms): 850 to 1,332 s each on 16 vCPUs (AMD EPYC, Intel Xeon, Intel Xeon Platinum 8488C).", "r²SCAN search for lower electronic states in our DFT code, 3 runs (64 to 65 atoms): 462 to 1,644 s each on 16 vCPUs (AMD EPYC, AMD EPYC 9755, Intel Xeon 6975P-C).", "PBEsol stresses of the perfect crystal, for its volume, in our DFT code (8 atoms): 11 s on 8 vCPUs (AMD EPYC).", "PBEsol search for lower electronic states in our DFT code, 3 runs (64 to 65 atoms): 433 to 911 s each on 16 vCPUs (AMD EPYC 9755, Intel Xeon, Intel Xeon Platinum 8375C).", "RPBE stresses of the perfect crystal, for its volume, in our DFT code (8 atoms): 11 s on 8 vCPUs (AMD EPYC).", "RPBE search for lower electronic states in our DFT code, 3 runs (64 to 65 atoms): 298 to 563 s each on 16 vCPUs (AMD EPYC, Intel Xeon 6975P-C).", "r²SCAN relaxation in our DFT code (217 atoms): 349 s on 16 vCPUs (AMD EPYC).", "r²SCAN residual resistivity in our DFT code, 6 runs (64 to 217 atoms): 130 to 430 s each on 16 vCPUs (AMD EPYC, AMD EPYC 9R45, Intel Xeon, Intel Xeon 6975P-C).", "PBEsol residual resistivity in our DFT code, 2 runs (216 to 217 atoms): 579 to 623 s each on 16 vCPUs (AMD EPYC, Intel Xeon 6975P-C).", "RPBE residual resistivity in our DFT code, 2 runs (216 to 217 atoms): 535 to 713 s each on 16 vCPUs (AMD EPYC, Intel Xeon 6975P-C).", "LAK stresses of the perfect crystal, for its volume, in our DFT code (8 atoms): 19 s on 8 vCPUs (AMD EPYC).", "LAK residual resistivity in our DFT code, in which at least one calculation stopped for want of memory, 3 runs: 301 to 428 s each on 16 vCPUs (AMD EPYC, Intel Xeon Platinum 8488C).", "LAK residual resistivity in our DFT code, 3 runs (216 to 217 atoms): 28 to 53 s each on one H100.", "r²SCAN single point on the perfect supercell in our DFT code, 2 runs (64 to 216 atoms): 9 to 62 s each on 16 vCPUs (AMD EPYC).", "PBEsol single point on the perfect supercell in our DFT code (216 atoms): 30 s on 16 vCPUs (AMD EPYC).", "RPBE single point on the perfect supercell in our DFT code (216 atoms): 44 s on 16 vCPUs (AMD EPYC).", "r²SCAN stresses of the perfect crystal, for its volume, in our DFT code (8 atoms): 13 s on 8 vCPUs (AMD EPYC).", "r²SCAN relaxation in our DFT code, in which at least one calculation stopped for want of memory, 2 runs: 254 to 546 s each on 16 vCPUs (AMD EPYC, Intel Xeon).", "r²SCAN relaxation in our DFT code, 2 runs (216 atoms): 26 to 67 s each on one H100.", "r²SCAN residual resistivity in our DFT code, in which at least one calculation stopped for want of memory, 2 runs: 543 to 1,190 s each on 16 vCPUs (AMD EPYC 9755, Intel Xeon).", "r²SCAN residual resistivity in our DFT code, 2 runs (216 atoms): 43 s each on one H100.", "PBEsol residual resistivity in our DFT code, in which at least one calculation stopped for want of memory: 241 s on 16 vCPUs (Intel Xeon).", "PBEsol residual resistivity in our DFT code (216 atoms): 36 s on one H100.", "RPBE residual resistivity in our DFT code, in which at least one calculation stopped for want of memory: 257 s on 16 vCPUs (AMD EPYC 9755).", "RPBE residual resistivity in our DFT code (216 atoms): 36 s on one H100."]}